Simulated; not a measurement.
{"formula": "Cu2PtGa", "space_group": "Pmmn", "property": "electric field gradients and quadrupole couplings", "method": {"name": "r²SCAN", "program": "dft", "known_error": "These runs use's own PAW data, which differ from the ground state's."}, "notes": ["The gradients are for atoms at rest. Vzz is the tensor's principal value of largest size. A coupling is the size of eQVzz/h, for the isotope's tabulated quadrupole moment Q (Stone, IAEA, INDC(NDS)-0833, 2021).", "Spin–orbit coupling is left out, which can move the gradients at and beside Pt. In our tests it moved some heavy elements' by next to nothing, and Bi's in Bi₂Se₃ by over half.", "We haven't compared a gradient at Pt with measurement, so the known error doesn't cover it."], "caution": "Some of these results are doubtful; see the notes after them.", "structure": {"origin_choice": 2, "cell": {"a": 4.232, "b": 5.196, "c": 4.773}, "sites": [["Cu", "4e", 0.25, 0.001, 0.145], ["Pt", "2a", 0.25, 0.25, 0.6458], ["Ga", "2b", 0.25, 0.75, 0.6711]], "relaxed_in": "r²SCAN", "starting_structure": "a calculated one from the Open Quantum Materials Database"}, "values": {"sites": {"Cu": {"Vzz_1e21_V_per_m2": -1.43, "asymmetry": 0.75, "isotope": "63Cu", "quadrupole_coupling_size_MHz": 7.63, "highest_NQR_line_MHz": 4.16}, "Pt": {"Vzz_1e21_V_per_m2": -10.1, "asymmetry": 0.42, "Vzz_axis": "along c"}, "Ga": {"Vzz_1e21_V_per_m2": 3.02, "asymmetry": 0.14, "isotope": "69Ga", "quadrupole_coupling_size_MHz": 12.5, "highest_NQR_line_MHz": 6.25}}}, "ground_state": {"method": "r²SCAN", "program": "dft", "energy_above_hull_meV_per_atom": 26, "magnetic_order": "none"}, "notes_on_the_results": {"notes": ["At Pt, a coarser mesh of k-points changes the gradient by 5%.", "By Löwdin's projections in the DFT code, Pt's d orbitals hold 9.15 electrons, and dxy + dx²−y² − (dxz + dyz)/2 − dz² is −0.05, with z along the axis of Vzz. These counts move charge from anions to cations, so they compare only between sites with like neighbours, and to about 0.03 electron. A positive imbalance makes Vzz more positive, but uneven p orbitals, which aren't counted, often outweigh it.", "The gradient at Pt is what is left of large parts that cancel.", "At Cu and Ga, a coarser mesh of k-points may change the gradient by up to a quarter, or by 0.04 × 10²¹ V/m² where it is small.", "The remaining notes are on the crystal's structure and ground state.", "Another structure of this formula, one from Alexandria in space group I-4m2, lies 12 meV per atom below the crystal."]}, "run_times": {"this_property": ["r²SCAN single point with electric field gradients (8 atoms, 3,696 k-points): 60 s on 4 vCPUs (Intel Xeon).", "r²SCAN single point with electric field gradients on a coarser k-mesh as a check (8 atoms, 1,760 k-points): 2.1 min on 4 vCPUs (Intel Xeon).", "r²SCAN single point (8 atoms, 864 k-points): 40 s on 4 vCPUs (Intel Xeon).", "Together these used 15 vCPU-minutes."]}}